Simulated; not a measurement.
{"formula": "Zr2AuZn3", "space_group": "Fmmm", "property": "Bader charges", "method": {"name": "r²SCAN, with Bader's analysis of the density", "program": "our DFT code", "known_error": "In our tests on over 100 crystals, our DFT code's and VASP's mean charges of an element differed by 0.01 e in the median, and by about 0.3 e at most, in perchlorates, where our DFT code's match a calculation with all the electrons."}, "notes": ["Sites are numbered by element in the order of the structure's list, and are given only where an element's atoms differ by 0.05 e or more.", "A Bader charge is not an oxidation state: in a salt it's usually smaller, and in an alloy it also counts how the atoms share the space.", "Our own script averages the atoms' charges, and gives any maximum of the density on a bond between two like atoms of a non-metal or metalloid to those atoms.", "Electrons between the atoms, as in an electride, count as an atom's unless the density has a maximum there.", "The values leave out spin–orbit coupling."], "caution": "The crystal's structure or ground state is in some doubt; see the notes after the results.", "structure": {"cell": {"a": 6.181, "b": 8.828, "c": 15.319}, "sites": [["Zr", "8f", 0.25, 0.25, 0.25], ["Zr", "8g", 0.2441, 0, 0], ["Au", "8i", 0, 0, 0.1672], ["Zn", "8i", 0, 0, 0.3372], ["Zn", "16m", 0, 0.2451, 0.4186]], "relaxed_in": "r²SCAN", "starting_structure": "a calculated one from the Alexandria database"}, "values": {"mean_charges_e": {"Zr": 1.43, "Au": -1.52, "Zn": -0.45}, "charges_of_unlike_sites_e": {"Zr1": 1.48, "Zr2": 1.39, "Zn1": -0.36, "Zn2": -0.49}, "mean_basin_volumes_Å3": {"Zr": 15.2, "Au": 24.2, "Zn": 16.6}}, "ground_state": {"method": "r²SCAN", "program": "our DFT code", "energy_above_hull_meV_per_atom": 37, "magnetic_order": "antiferromagnetic"}, "notes_on_the_results": {"notes": ["The remaining notes are on the crystal's structure and ground state.", "DFT often gives a metal weak moments that the real one lacks, so this one's may not be real.", "In its magnetic order, a distortion shifts atoms by up to 0.02 Å, which is averaged out in the structure that is given."]}, "run_times": {"this_property": ["Our DFT code, r²SCAN single point with Bader charges (24 atoms, 240 k-points, spin-polarised): 3.0 min on 16 vCPUs (AMD EPYC)."]}}